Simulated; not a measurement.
{"formula": "Nb4MoFe", "space_group": "P4/mmm", "property": "relaxed structure and formation energy", "method": {"name": "r²SCAN", "program": "dft", "known_error": "On magnetic metals in our tests, it missed measured formation enthalpies by 0.08 eV per atom and volumes by 2% on average. Its competing phases and elements may have used any of our builds. Put on one zero, their energies agreed within 0.13 meV per atom in nine of ten, but about one magnetic run in fifty ended in another state."}, "notes": ["A learned potential took the relaxation's first steps, and DFT finished it. No distortion of lower symmetry was looked for, except any that an order of spins or orbitals brings, so the crystal may be unstable against one.", "The hull is built from a list of measured and predicted phases of these elements, in the same method. Most of those were relaxed by a learned potential and then loosely by DFT, which in a few left the potential's cell as it was.", "In our tests the cohesive energies of 22 transition metals missed by 0.4 eV per atom on average, and a compound carries its elements' errors in proportion.", "The states at the Fermi level are averaged over about 0.1 eV.", "A label such as Nb1 counts that element's sites, in the structure's order.", "The formation energy is relative to bcc Nb, bcc Mo and ferromagnetic bcc Fe.", "Our list of phases has no other structure of this formula, so none was compared.", "r²SCAN puts the magnetic metals Cr, Fe and Co too low in energy beside many of their compounds, so one that has been made can seem unstable, most of all where that element is among its competing phases. In our tests, the formation energies of CoSb, Co₂P, Zr₂Co, HfCo₂, FeGe, FeSi and Cr₃Si lay about 0.1 to 0.2 eV per atom above measured ones, but those of Pt's alloys with Cr or Fe (CrPt₃, FePt, FePt₃ and Fe₃Pt) lay about as far below.", "r²SCAN can give a metal moments that are too large, or that the real one lacks, and can choose the wrong order."], "structure": {"cell": {"a": 3.203, "c": 9.666}, "sites": [["Nb", "2g", 0, 0, 0.3452], ["Nb", "2h", 0.5, 0.5, 0.1645], ["Mo", "1a", 0, 0, 0], ["Fe", "1d", 0.5, 0.5, 0.5]], "relaxed_in": "r²SCAN", "before_relaxation": {"source": "a guess, made by putting other elements into a known structure and scaling its cell", "space_group": "P4/mmm", "cell": {"a": 3.18, "c": 9.744}, "sites": [["Nb", "2g", 0, 0, 0.3471], ["Nb", "2h", 0.5, 0.5, 0.1642], ["Mo", "1a", 0, 0, 0], ["Fe", "1d", 0.5, 0.5, 0.5]]}}, "values": {"formation_energy_eV_per_atom": -0.021, "energy_above_hull_meV_per_atom": 39, "cohesive_energy_eV_per_atom": 6.02, "band_gap_eV": 0.0, "states_at_fermi_level_per_eV_per_atom": 0.67, "unenhanced_sommerfeld_coefficient_mJ_per_K2_per_mol_of_atoms": 1.59, "density_g_per_cm3": 8.77, "volume_Å3_per_atom": 16.53, "magnetic_order": "antiferromagnetic", "kind_of_order_is_decided_in_this_method": true, "net_moment_μB_per_formula_unit": 0.0, "dimensions_of_bonding": 3, "is_polar": false, "nearest_neighbours_Å": {"Nb–Fe": 2.71, "Nb–Mo": 2.77}, "neighbours": {"Nb1": "4 Fe at 2.71 Å, 9 Nb (4 at 2.86, 1 at 2.99 and 4 at 3.20 Å) and 1 Mo at 3.34 Å", "Nb2": "4 Mo at 2.77 Å, 9 Nb (4 at 2.86, 1 at 3.18 and 4 at 3.20 Å) and 1 Fe at 3.24 Å", "Mo": "10 Nb (8 at 2.77 and 2 at 3.34 Å) and 4 Mo at 3.20 Å", "Fe": "10 Nb (8 at 2.71 and 2 at 3.24 Å) and 4 Fe at 3.20 Å"}, "lowest_mixture_of_other_formulas": [{"formula": "Nb2Mo", "space_group": "I4/mmm", "share_of_atoms": 0.5, "formation_energy_eV_per_atom": -0.1, "structure_is_from": "Alexandria"}, {"formula": "Nb6Fe7", "space_group": "R-3m", "share_of_atoms": 0.309, "formation_energy_eV_per_atom": -0.033, "structure_is_from": "the Materials Project"}, {"formula": "Nb", "share_of_atoms": 0.191}], "energy_above_that_mixture_meV_per_atom": 39}, "run_times": {"relaxation_and_ground_state": ["The learned potential PET-OMat, first guess at the structure, which DFT may not use (6 atoms): 7 s on 4 vCPUs (AMD EPYC).", "r²SCAN single point, 4 runs (6 atoms, spin-polarised): from 10 s (100 k-points) to 37 s (392 k-points, light settings) on 4 vCPUs (AMD EPYC), summing to 1.8 min.", "r²SCAN relaxation, 3 runs (spin-polarised): from 11 s (6 atoms, 968 k-points, 3 steps) to 62 s (24 atoms, 242 k-points, 4 steps) on 16 vCPUs (AMD EPYC), summing to 86 s.", "r²SCAN single point, 13 runs: from 8 s (6 atoms, 432 k-points, light settings) to 32 s (12 atoms, 196 k-points, spin-polarised, light settings) on 4 vCPUs (AMD EPYC), summing to 4.4 min.", "r²SCAN single point, 8 runs (spin-polarised): from 12 s (12 atoms, 216 k-points, light settings) to 39 s (24 atoms, 242 k-points) on 16 vCPUs (AMD EPYC), summing to 2.6 min.", "r²SCAN single point with band energies (12 atoms, 484 k-points, bands at 126 k-points, spin-polarised): 32 s on 16 vCPUs (AMD EPYC).", "Together these used 99 vCPU-minutes."]}}